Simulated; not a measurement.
{"formula": "YRu2Ga3", "space_group": "Cmcm", "property": "Mössbauer parameters", "of": {"nucleus": "99Ru"}, "method": {"name": "r²SCAN", "program": "dft", "known_error": "In our tests its isomer shifts missed 11 measured ones by 0.06 mm/s on average, of a range of 1.9."}, "notes": ["The parameters are for atoms at rest. Velocities are for the γ ray of 89.4 keV. The coupling is eQVzz, for the excited level's tabulated quadrupole moment Q of +231 mb (Stone, IAEA, INDC(NDS)-0833, 2021).", "The isomer shift is against Ru metal, from the density at the nucleus by a straight line that is fitted to the measured shifts of 11 sites. Four of those are complex ions, which we calculated in salts of our own choice. We haven't compared this nucleus's calculated couplings with measured ones.", "Where the asymmetry is near 1, the signs and Vzz's axis say little."], "values": {"sites": {"Ru": {"isomer_shift_mm_per_s": -0.41, "quadrupole_coupling_mm_per_s": -0.61, "Vzz_1e21_V_per_m2": -7.89, "asymmetry": 0.85, "Vzz_axis": "along c"}}}, "structure": {"cell": {"a": 9.259, "b": 7.761, "c": 5.773}, "sites": [["Y", "4c", 0, 0.1426, 0.25], ["Ru", "8e", 0.2812, 0, 0], ["Ga", "4c", 0, 0.521, 0.25], ["Ga", "8g", 0.1747, 0.7763, 0.25]], "relaxed_in": "r²SCAN", "starting_structure": "a calculated one from the Alexandria database"}, "ground_state": {"method": "r²SCAN", "program": "dft", "energy_above_hull_meV_per_atom": 43, "magnetic_order": "none"}, "notes_on_the_results": {"notes": ["By Löwdin's projections, Ru's d orbitals hold 7.52 electrons, and dxy + dx²−y² − (dxz + dyz)/2 − dz² is +0.15, with z along the axis of Vzz. These counts move charge from anions to cations, so they compare only between sites with like neighbours, and to about 0.03 electron. A positive imbalance makes Vzz more positive, but uneven p orbitals, which aren't counted, often outweigh it."]}, "run_times": {"this_property": ["r²SCAN single point with electric field gradients, 2 runs (12 atoms): 11 s (448 k-points) and 20 s (896 k-points) on 16 vCPUs (AMD EPYC).", "r²SCAN single point (12 atoms, 448 k-points): 16 s on 16 vCPUs (AMD EPYC).", "Together these used 13 vCPU-minutes."]}}